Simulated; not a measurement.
{"formula": "Ca3NbN3", "space_group": "Cmcm", "property": "effective masses", "method": {"name": "r²SCAN without spin–orbit coupling or phonons, as the bare bands' conductivity masses, averaged over each edge's carriers at 300 K", "program": "The DFT code and BoltzTraP2 26.3.1", "known_error": "In our tests against HSE06 with spin–orbit coupling, r²SCAN's mean masses were 8% off for the electrons of 12 semiconductors and 13% off for the holes of nine, which were mostly too light."}, "notes": ["A carrier's mass is the harmonic mean over directions.", "The distance to the next band is the least at one k-point, among the states within 0.1 eV of the edge.", "Values are capped at 50 mₑ. A heavier mass is only rough, and the interpolation's noise can make it far too light.", "Coordinates of k are in the reciprocal axes of the conventional cell."], "caution": "Some of these results are doubtful; see the notes after them.", "values": {"electron_mass_mₑ": 0.63, "electron_masses_by_direction_mₑ": {"along c": 0.32, "along b": 1.2, "along a": 1.3}, "electron_density_of_states_mass_mₑ": 1.7, "effective_density_of_conduction_states_at_300_K_per_cm3": 5.5e+19, "conduction_bottom_at": "near k = (0.33, 0, 0)", "distance_to_the_next_conduction_band_eV": 0.0, "hole_mass_mₑ": 0.61, "hole_masses_by_direction_mₑ": {"along c": 0.21, "along b": 26, "along a": "over 50"}, "hole_density_of_states_mass_mₑ": 5.1, "effective_density_of_valence_states_at_300_K_per_cm3": 2.9e+20, "valence_top_at": "near k = (0.03, 0.03, 0.49)", "distance_to_the_next_valence_band_eV": 0.0}, "structure": {"cell": {"a": 8.756, "b": 10.628, "c": 5.134}, "sites": [["Ca", "4c", 0, 0.107, 0.25], ["Ca", "8g", 0.2201, 0.3885, 0.25], ["Nb", "4c", 0, 0.6915, 0.25], ["N", "4c", 0, 0.8739, 0.25], ["N", "8g", 0.2033, 0.6175, 0.25]], "relaxed_in": "r²SCAN", "starting_structure": "a calculated one from the Open Quantum Materials Database"}, "ground_state": {"method": "r²SCAN", "program": "dft", "energy_above_hull_meV_per_atom": 5, "magnetic_order": "none"}, "notes_on_the_results": {"notes": ["Holes, whose edge lies at a point near k = (0.03, 0.03, 0.49): 0.21 mₑ along c, 25.9 along b and 51 along a, with a harmonic mean of 0.61. Their density-of-states mass, with all bands and valleys, is 5.14 mₑ. At the edge's own wavevector, the next band lies 0.03 eV lower. Among the states within 0.1 eV of the edge, that vertical distance falls to zero.", "HSE06 puts the conduction bottom near k = (0.03, 0.03, 0.49), so the electrons' masses may differ from these.", "The remaining notes are on the crystal's structure and ground state.", "At its size, the gap in r²SCAN is typically 20 to 40% too narrow, by our tests, and can be under half the real one."]}, "run_times": {"this_property": ["r²SCAN single point with band energies, 2 runs (14 atoms, 90 k-points): 11 s (bands at 1 k-point) and 15 s (bands at 45 k-points) on 4 vCPUs (AMD EPYC).", "r²SCAN single point with band energies, 5 runs (14 atoms, 90 k-points): from 17 s (bands at 232 k-points) to 23 s (bands at 320 k-points) on 16 vCPUs (AMD EPYC), summing to 97 s.", "BoltzTraP2, band interpolation and Boltzmann transport (14 atoms, 4 bands, 736 irreducible k-points): 22 s on 4 vCPUs (AMD EPYC).", "Together these used 29 vCPU-minutes."]}}